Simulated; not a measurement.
{"formula": "TiAgAu4", "space_group": "Pmmm", "property": "orbital make-up of the electronic states", "method": {"name": "r²SCAN, with Löwdin's projections of the states", "program": "our DFT code", "known_error": "In our tests on 61 crystals, our DFT code and VASP agreed within 0.05 eV on a centre and 1 point on a share nine times in ten, but another choice of orbitals often changes a share by 10 to 60% of itself, and typically moves a centre by 0.1 eV, or by 0.3 for an early metal's d and 0.7 for a metal's p."}, "notes": ["Our DFT code projects the states on free atoms' orbitals, made orthogonal by Löwdin's method, and our own script averages over energy, so counts and shares are approximate.", "A shell's centre is the mean energy of the middle 80% of its filled states, over all its element's atoms, and its marks are the means around their 10% and 90% points. Its count includes its share of the bonds, so a formally empty shell has one too.", "Energies are from the Fermi level, and states are counted down to −12 eV, or −17 for Ti 3d. A shell may have gaps between its marks, so its centre is a mean and needn't be a level. Weight in a distant band can pull a mark far out, and the centre too.", "Densities of states are of both spins, and are converged to about 5%, except beside narrow peaks and in dips. Those at the Fermi level are averaged over about 0.1 eV, so beside a steep edge they take in its tail.", "The rest of the states lies in shells that aren't named, such as most elements' outer s, or in no orbital, as between the atoms. Most metals' empty p shells aren't projected on, so their neighbours' counts and shares take in part of that weight.", "These states are calculated without spin–orbit coupling, which would split Au 5d.", "The remaining notes are on the crystal's structure and ground state.", "r²SCAN can give a metal moments that are too large, or that the real one lacks, and can choose the wrong order."], "caution": "The crystal's structure or ground state is in some doubt; see the notes after the results.", "values": {"filled_shells": {"Ti 3d": {"electrons_per_atom": 2.9, "centre_eV": -2.09, "lower_mark_eV": -6.0, "upper_mark_eV": -0.2}, "Ag 4d": {"electrons_per_atom": 9.9, "centre_eV": -4.51, "lower_mark_eV": -6.2, "upper_mark_eV": -2.9}, "Au 5d": {"electrons_per_atom": 9.7, "centre_eV": -4.68, "lower_mark_eV": -6.4, "upper_mark_eV": -2.8}}, "states_at_the_fermi_level_per_eV_per_atom": 0.5, "mean_states_per_eV_per_atom_in_ranges_from_the_fermi_level": {"−1.5 to 0 eV": 0.41, "−0.3 to 0 eV": 0.51, "0 to 0.3 eV": 0.53, "0 to 1.5 eV": 0.64}, "shares_at_the_fermi_level_percent": {"Ti 3d": 51, "Au 5d": 13, "Ag 4d": 2, "the rest": 34}, "states_at_the_fermi_level_per_eV_per_atom_of_its_element": {"Ti 3d": 1.53, "Ag 4d": 0.062, "Au 5d": 0.094}}, "structure": {"cell": {"a": 3.044, "b": 3.818, "c": 8.908}, "sites": [["Ti", "1a", 0, 0, 0], ["Ag", "1h", 0.5, 0.5, 0.5], ["Au", "2q", 0, 0, 0.3295], ["Au", "2t", 0.5, 0.5, 0.1592]], "relaxed_in": "r²SCAN", "starting_structure": "a calculated one from the Alexandria database"}, "ground_state": {"method": "r²SCAN", "program": "our DFT code", "energy_above_hull_meV_per_atom": 53, "magnetic_order": "ferromagnetic", "kind_of_order_is_decided_in_this_method": false}, "notes_on_the_results": {"notes": ["Within 1.5 eV of the Fermi level the density of states, per eV and atom and averaged over about 0.1 eV, is highest (0.89) at +1.30 eV. Within 1.5 eV of the Fermi level it is lowest (0.30) at −1.30 eV.", "The remaining notes are on the crystal's structure and ground state.", "The crystal's relaxation began in space group P4/mmm with 6 atoms in the primitive cell, and didn't keep that symmetry.", "The magnetic order is undecided, since the lowest states are too close to rank with confidence."]}, "run_times": {"this_property": ["Our DFT code, r²SCAN single point with density of states, 2 runs (12 atoms, 1,584-point k-mesh for the density of states, spin-polarised): 2.4 min (756 k-points) and 2.4 min (240 k-points) on 16 vCPUs."]}}